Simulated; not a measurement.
{"step": "SiBr3N(CH3)2* → N(CH3)2* + SiBr3*", "face": "C49-TiSi₂(021)", "about": "Part of a network of reactions for the thermal atomic layer deposition of TiSi2 on itself. The slab was cut from the crystal at rev-vdW-DF2's lattice (a = 3.537, b = 13.585, c = 3.572 Å), and is 8.6 Å thick, with its lowest 56% of atoms held and Si outermost. In rev-vdW-DF2 it had the lowest surface energy, by only 0.1%, of 34 endings of 9 low-index faces that aren't polar, each in its smallest cell, at chemical potentials midway between those of the film's equilibria with its two neighbouring solids. In rev-vdW-DF2's tests of this slab with Cl, CO and an adatom, a finer k-mesh than the energies' moved an energy of adsorption by up to 0.010 eV (0.7%), a wider cell (where the site was the same) by 0.01 eV (0.8%), and more held layers by 0.04 eV (3.3%), where the percentages are of those energies' mean size. By rev-vdW-DF2's static energies this ending would take up more Si even at the film's Si-poor limit, so a lone fragment here binds to a face that would probably be partly covered. The solid TiSi2 of a cycle's reactions is the usual form, against which this one's static energy is -0.015 eV an atom in rev-vdW-DF2. The film is taken to be this form of the crystal, though it may grow in another, or be amorphous.", "method": "Plane-wave PAW DFT in our DFT code. rev-vdW-DF2 made the structures and vibrations, from starts that learned potentials proposed, and r²SCAN+rVV10, optB88-vdW and RPBE are single points on those structures. optB88-vdW is close kin to rev-vdW-DF2, so their agreement shows little, and RPBE has no dispersion, so it binds large fragments too weakly. A star marks what is adsorbed. Each fragment is alone in its cell on a clean face, where a film that grows is crowded and rough. Energies are electronic, with no zero-point energy unless they say so. The slab is Ti30Si60, with its lowest 50 atoms held, in a cell of 1.36 nm² by 27.5 Å, with a dipole correction. Its k-mesh is 2×2 shifted for structures and 3×3 for energies, which are extrapolated from a Gaussian smearing of 0.2 eV. Each energy had a search for lower electronic states. rev-vdW-DF2's also tested for a magnet, and the other methods have spin only where it found one. Wavenumbers are with the slab held still, so by the reduced mass the stretch of a bond to one of its atoms is too low, by up to about half where that atom is much the lighter. Reactants and products are each at their lowest found, and apart, from runs that aren't among those timed here. For a metal complex that any cycle doses, a whole silane, H2, O2, O3 and N2O, that is only among the forms in which it lands from the gas. Free molecules and solids were relaxed in rev-vdW-DF2 too, in cells and meshes of their own, and each method has one cutoff for them and the slab. Atoms count as bonded within 1.22 times the sum of their covalent radii plus 0.1 Å, and hollows of different stacking aren't told apart.", "search": "The learned potential PET-MAD began 36 scans and 80 guesses with the bonds half made, and refined the lowest. Another learned potential climbed from 32 copies of the lowest tops. DFT tried 1 of the lowest paths, and a lower one may exist. Moves between sites and conformers are taken to be faster than the step. One calculator jumped between all these structures, which is the likely cause of any warning on its trajectory's energy.", "known_errors": ["Against 15 barriers of small molecules on Ru, Rh, Ir and NiAl, derived from measurements (three are those of functionals that match molecular beams, one of them RPBE), the mean absolute error was 0.41 eV (46% of the mean size) in rev-vdW-DF2, 0.50 (55%) in r²SCAN+rVV10, 0.35 (39%) in optB88-vdW and 0.16 (18%) in RPBE. On average rev-vdW-DF2 put the 7 from the gas 0.56 eV (77%) too low, the 5 splittings on the surface 0.29 eV (31%) too low and the 3 recombinations 0.28 eV (22%) too high. In rev-vdW-DF2, 29 differences between them of over 0.2 eV (0.87 on average) were 58% off, and 86% had the right sign. So rev-vdW-DF2 missed our pass mark (0.2 eV and 25%, with differences under 50% off and 85% right in sign). RPBE met it. Trends between faces are barely tested. No measured case had a halogen, a precursor or a large ligand, or was on Mo or a silicide.", "A random 162 steps were searched again on PET-MAD alone, about three times as hard and from another seed. In rev-vdW-DF2 its top was over 0.1 eV lower (about 14% of a typical barrier) in 24, and that much higher in 11. Only 10 of the lower ones were converged saddles that lead to the products, and those were at most 0.5 eV lower.", "As a test of the program alone, VASP made r²SCAN+rVV10 single points on the same structures for 1099 steps of smaller fragments without spin. Its barriers differed from our DFT code's by a mean 0.004 eV (0.6% of their mean size), and by at most 0.03."], "outcome": "On the lowest proposed path DFT couldn't converge this step's saddle, so the barrier is only an estimate, which may be too high or too low. The top is no stationary point: DFT relaxed it with its reacting coordinates held where PET-MAD's path was highest, and with springs on any other bond within the adsorbate that was about to part. ", "reaction_energy_eV": {"rev-vdW-DF2": -0.88, "r²SCAN+rVV10": -0.95, "optB88-vdW": -0.8, "RPBE": -0.44, "range": "0.51 eV, 66% of their mean size (0.15 eV without RPBE)", "signs": "agree"}, "in_rev-vdW-DF2": {"apart": {"SiBr3N(CH3)2*": "no bond to the slab", "SiBr3*": "Si to 1 Si", "N(CH3)2*": "N to 1 Si and 1 Ti"}, "at_the_top": {"bonds_to_the_slab_Å": {"N5–Si(s)": [1.97]}, "own_bonds_Å": {"C1–N5": 1.49, "N5–C6": 1.49, "N5–Si10": 2.31, "Si10–Br11": 2.25, "Si10–Br12": 2.21, "Si10–Br13": 2.22}, "bader_charge_e": -0.3, "bader_charges_e": {"C1": 0.25, "N5": -1.26, "C6": 0.25, "Si10": 2.1, "Br12": -0.61, "Br13": -0.6}, "work_function_eV": {"clean": 4.95, "with_it": 4.24}, "largest_move_of_a_slab_atom_Å": 0.17, "wavenumbers_cm-1": "217i 16 27 34 46 50 60 90 92 104 141 204 210 242 257 277 287 310 428 463 477 845 983 1063 1095 1119 1183 1383 1402 1409 1422 1429 1441 2904 2912 2975 2984 3013 3024"}}, "notes": ["SiBr3N(CH3)2* is taken as it lands from the gas, with no full bond from its Si to the slab. A form with one may be much lower, and may be the one in which it lands on another face.", "In RPBE the reactant lies above the free molecule at this structure, so that method's rates here mean little."], "run_times": ["a search for a fragment's poses with the learned potential PET-MAD (103 atoms): 998 s on 16 vCPUs (AMD EPYC).", "a search for a step's saddles with the learned potential PET-MAD (103 atoms): 4,964 s on 16 vCPUs (Intel Xeon).", "rev-vdW-DF2 search for a saddle and its ends in our DFT code, with the learned potential PET-MAD choosing the steps (103 atoms): 5,800 s on 16 vCPUs (AMD EPYC).", "rev-vdW-DF2 relaxation of a slab in our DFT code (90 atoms): 52 s on 16 vCPUs (Intel Xeon).", "rev-vdW-DF2 single point on a slab in our DFT code, with a search for lower electronic states, 3 runs (90 to 103 atoms): 22 to 1,000 s each on 16 vCPUs (AMD EPYC, Intel Xeon).", "r²SCAN+rVV10 single point on a slab in our DFT code, with a search for lower electronic states, 2 runs (90 to 103 atoms): 124 to 376 s each on 16 vCPUs (AMD EPYC, Intel Xeon).", "optB88-vdW single point on a slab in our DFT code, with a search for lower electronic states, 2 runs (90 to 103 atoms): 68 to 135 s each on 16 vCPUs (Intel Xeon).", "RPBE single point on a slab in our DFT code, with a search for lower electronic states, 2 runs (90 to 103 atoms): 38 to 75 s each on 16 vCPUs (AMD EPYC).", "searches for saddles and their ends with a learned potential, and not DFT (103 atoms): 33 s on one shared H100.", "rev-vdW-DF2 force constants of an adsorbate by finite differences in our DFT code, 3 runs (103 atoms): 671 to 864 s each on 16 vCPUs (AMD EPYC)."]}